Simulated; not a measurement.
{"material": "amorphous SiO₂/largely crystalline HfO₂ with an oxide layer of 75% Rb and 25% Ti", "family": "dipole layers between amorphous silica and largely crystalline hafnia", "design": {"dopant": "Ti", "codopant": "Rb", "share": 75}, "added_cations_1e14_per_cm2": {"Rb": 5.44, "Ti": 1.81}, "method": "Learned potentials made this structure. NEP89 quenched the two films, and PET-MAD relaxed them, and then, with every mass set to 25 u, melted the middle of the stack at 5000 K, held it at 3200 K for 4.5 ps, cooled it to 1400 K in 9 ps and then to 100 K, and relaxed it. r²SCAN at 500 eV (PAW, Γ point, dipole correction) then relaxed it for up to 12 steps, towards 0.12 eV/Å. Atoms tagged 0 stayed where the potentials put them, and those tagged 2 moved as one body. The undoped stacks' and crystalline oxides' values were calculated beforehand in the DFT code, with the same PAW files. A threshold shift is the vacuum step of a blank, which is the same stack with a layer of HfO₂, less this stack's.", "check_against_measurements": "This method missed its check: for six elements, differences between mean shifts were 0.32 V off, where 0.25 was allowed and predicting no change gives 0.44. That supports a large change's direction, and not its size. The other quantities are unchecked. No measured shift was compared for Rb. Measured with Ti alone, in other stacks: about +0.25 V for 1 nm of its oxide (Maeng et al., Applied Physics Letters 96, 082905, 2010).", "limits": "There is no silicon channel, gate metal or fixed charge, and the layer was put at the interface by hand. The potentials have no explicit long-range electrostatics. PET-MAD's energies favour large dipoles more than r²SCAN's do, so it probably exaggerates differences between layers. The slab's free faces can set its gap. The melt's height is fixed by an assumed volume for each oxide, which the added thickness mostly repeats.", "note": "This is one small glass. Its step scatters from glass to glass by 0.6 to 1.2 V, depending on the layer, so only the mean of many is a prediction. A state's shares are as the DFT code divides it among the atoms, and another division would give other shares.", "zero_of_the_shifts": "The blank only adds HfO₂ to HfO₂, which should shift nothing, yet its vacuum step lies 0.26 ± 0.05 V from that of the stack with no layer, for an unknown cause. So the zero of these shifts is unsure by about that much, and those from the blank were mostly more negative than the measured ones.", "threshold_shift_of_all_cells_V": {"mean": -1.564, "standard_error": 0.106, "cells": 126, "mean_from_the_stack_with_no_layer": -1.302}, "r2SCAN": {"vacuum_step_hafnia_less_silica_eV": -2.949, "slab_gap_eV": 1.151, "highest_filled_state_shares": {"Si": 0.05, "O": 0.95, "Hf": 0.0, "Rb": 0.01, "Ti": 0.0}, "lowest_empty_state_shares": {"Si": 0.0, "O": 0.37, "Hf": 0.29, "Rb": 0.03, "Ti": 0.32}, "threshold_shift_V": 1.032, "largest_force_left_eV_per_angstrom": 0.161, "dopants": {"Rb": {"effective_coordination_number": 4.93, "oxygen_bond_angstrom": 2.844, "share_of_its_oxygens_on_Si": 0.57, "share_of_its_oxygens_on_Hf": 0.46}, "Ti": {"effective_coordination_number": 3.93, "oxygen_bond_angstrom": 1.845, "share_of_its_oxygens_on_Si": 0.22, "share_of_its_oxygens_on_Hf": 0.78}}, "Si_O_Si_bridges": 46, "oxygens_on_one_Si": 5, "O_O_bonds": 0}, "structure_from_the_learned_potentials": {"cell_angstrom": [10.5, 10.5, 29.0], "elements": "Si Si O O Si O Si O O O O O Si O O O Si O O O O Si O O Si O O O O O Si O O O O O O Si O O Si O O O Si O O O O O O Si O Si O O O Si O Si Si O Si Si Si Si Si O Si O Si O O O O Hf O Hf O O Hf O O Hf Hf Hf O Hf Hf O Hf O O O O O O O O Hf Hf O O O Hf Hf O Hf O O O O O Hf O O Hf Hf O O O Hf O O O O O Hf O O O Hf Hf O O O O Hf Hf Hf O O O O Rb O Ti Rb Ti O Rb O Rb O O Rb O Rb O", "tags": "111011001010100101001111001110011000111011100111001000000111101000000110222122221111121121111222212122212212221121122211112111211122212211212121111111111111111", "positions_angstrom": [[9.772, 8.351, 11.336], [8.998, 4.415, 14.327], [9.525, 7.903, 9.839], [8.092, 8.083, 7.678], [0.135, 2.63, 8.984], [8.515, 7.991, 12.278], [3.524, 4.917, 7.704], [3.116, 3.634, 6.759], [2.11, 8.991, 10.217], [4.098, 6.416, 5.212], [0.621, 1.951, 12.106], [0.769, 2.7, 5.783], [2.007, 7.667, 11.211], [2.774, 8.664, 6.182], [2.64, 6.227, 7.345], [7.583, 1.502, 9.67], [5.498, 5.743, 5.844], [0.035, 3.684, 10.261], [1.29, 6.825, 5.256], [4.812, 10.078, 5.776], [2.25, 6.294, 10.45], [0.512, 3.628, 11.845], [9.896, 4.1, 12.957], [3.764, 0.548, 10.645], [6.309, 0.128, 5.97], [5.06, 5.32, 7.351], [5.937, 7.754, 12.388], [9.38, 3.615, 15.718], [3.317, 4.477, 9.222], [6.863, 2.955, 7.413], [2.055, 2.389, 6.739], [5.157, 2.126, 9.103], [3.237, 7.87, 12.298], [10.346, 6.828, 7.597], [1.585, 2.335, 8.297], [8.13, 5.674, 8.691], [10.144, 9.941, 11.583], [7.252, 0.987, 11.174], [5.893, 1.736, 11.633], [6.619, 6.899, 5.788], [10.055, 1.009, 11.277], [10.234, 1.219, 9.701], [4.621, 8.464, 10.196], [3.594, 10.123, 8.211], [2.75, 7.057, 5.951], [4.534, 5.812, 11.282], [3.928, 3.272, 11.223], [7.055, 9.899, 11.272], [6.418, 1.572, 5.211], [9.166, 7.465, 5.356], [8.608, 1.462, 11.941], [3.431, 10.082, 6.605], [10.021, 4.987, 5.846], [7.791, 7.989, 6.071], [2.642, 0.963, 6.241], [6.151, 4.342, 5.237], [6.517, 0.387, 7.555], [3.166, 4.872, 10.811], [0.586, 7.661, 11.975], [3.541, 9.646, 9.764], [4.602, 1.976, 10.599], [9.66, 3.036, 7.766], [4.613, 7.438, 11.51], [9.029, 7.041, 8.517], [10.364, 6.546, 5.986], [6.956, 3.012, 5.78], [6.589, 1.735, 8.441], [8.534, 3.008, 5.384], [9.867, 3.431, 6.191], [7.423, 4.011, 14.024], [7.146, 8.858, 12.542], [7.341, 9.453, 5.518], [6.043, 7.299, 23.783], [8.435, 9.048, 21.776], [3.236, 0.298, 23.73], [4.994, 10.235, 18.256], [5.714, 2.049, 21.972], [9.852, 0.295, 22.261], [6.042, 0.299, 23.783], [3.186, 9.05, 21.774], [2.88, 5.33, 15.69], [10.114, 4.141, 19.393], [1.94, 2.388, 18.274], [3.266, 1.94, 19.76], [8.794, 4.018, 17.651], [7.187, 9.048, 23.36], [0.697, 9.348, 18.259], [8.039, 1.566, 19.625], [4.601, 7.299, 22.256], [4.533, 2.031, 18.076], [1.606, 8.78, 20.007], [10.437, 7.449, 20.113], [3.283, 7.453, 16.394], [5.714, 5.548, 21.971], [3.185, 2.05, 21.774], [0.794, 0.295, 23.786], [3.185, 5.552, 21.774], [1.42, 0.62, 16.489], [8.484, 3.8, 23.735], [5.499, 4.252, 18.616], [1.939, 5.546, 23.361], [6.043, 3.8, 23.785], [0.464, 9.047, 21.973], [2.446, 3.404, 15.477], [7.188, 5.548, 23.361], [1.938, 2.046, 23.361], [5.557, 6.089, 19.249], [7.188, 2.048, 23.362], [0.793, 3.797, 23.789], [3.234, 3.798, 23.729], [2.352, 6.898, 19.438], [1.316, 5.7, 17.132], [8.435, 2.05, 21.777], [3.134, 1.951, 16.566], [7.365, 3.433, 19.146], [3.235, 7.299, 23.732], [9.851, 7.296, 22.261], [4.602, 3.8, 22.257], [1.787, 0.427, 19.978], [9.394, 5.976, 17.63], [4.5, 0.375, 20.127], [0.489, 5.848, 18.987], [0.463, 5.546, 21.974], [4.005, 5.06, 17.471], [6.786, 4.301, 16.82], [5.571, 8.404, 17.872], [0.462, 2.047, 21.976], [2.152, 9.16, 16.76], [4.374, 3.622, 20.154], [9.662, 0.464, 20.065], [0.795, 7.296, 23.786], [1.94, 9.045, 23.36], [9.851, 3.796, 22.262], [3.207, 9.049, 18.603], [8.484, 7.299, 23.736], [8.484, 0.297, 23.734], [6.89, 0.335, 18.667], [4.068, 7.043, 18.251], [4.602, 0.3, 22.258], [0.494, 0.9, 18.457], [5.713, 9.049, 21.97], [9.234, 1.934, 17.976], [8.435, 5.551, 21.776], [3.89, 10.46, 16.481], [6.566, 7.329, 15.4], [9.123, 5.992, 14.742], [5.912, 3.985, 15.155], [7.188, 4.67, 10.876], [0.139, 6.492, 15.768], [4.97, 2.489, 15.384], [7.796, 7.885, 19.309], [7.204, 9.569, 13.947], [9.981, 10.26, 14.361], [0.566, 8.26, 15.821], [1.934, 4.353, 11.928], [3.15, 1.481, 13.283], [4.73, 5.252, 14.771], [7.23, 1.001, 15.736], [1.357, 5.968, 14.597]]}, "structure_after_r2SCAN": {"cell_angstrom": [10.5, 10.5, 29.0], "elements": "Si Si O O Si O Si O O O O O Si O O O Si O O O O Si O O Si O O O O O Si O O O O O O Si O O Si O O O Si O O O O O O Si O Si O O O Si O Si Si O Si Si Si Si Si O Si O Si O O O O Hf O Hf O O Hf O O Hf Hf Hf O Hf Hf O Hf O O O O O O O O Hf Hf O O O Hf Hf O Hf O O O O O Hf O O Hf Hf O O O Hf O O O O O Hf O O O Hf Hf O O O O Hf Hf Hf O O O O Rb O Ti Rb Ti O Rb O Rb O O Rb O Rb O", "tags": "111011001010100101001111001110011000111011100111001000000111101000000110222122221111121121111222212122212212221121122211112111211122212211212121111111111111111", "positions_angstrom": [[9.818, 8.348, 11.252], [9.492, 4.262, 14.521], [9.607, 7.982, 9.75], [8.092, 8.083, 7.678], [0.132, 2.602, 8.978], [8.553, 7.877, 12.151], [3.524, 4.917, 7.704], [3.116, 3.634, 6.759], [2.12, 8.995, 10.218], [4.098, 6.416, 5.212], [0.706, 1.91, 12.077], [0.769, 2.7, 5.783], [2.045, 7.648, 11.168], [2.774, 8.664, 6.182], [2.64, 6.227, 7.345], [7.604, 1.526, 9.664], [5.498, 5.743, 5.844], [0.066, 3.654, 10.269], [1.29, 6.825, 5.256], [4.812, 10.078, 5.776], [2.315, 6.283, 10.422], [0.634, 3.577, 11.81], [10.174, 4.075, 13.039], [3.753, 0.556, 10.663], [6.309, 0.128, 5.97], [5.06, 5.32, 7.351], [5.959, 7.783, 12.361], [10.065, 3.405, 15.825], [3.355, 4.448, 9.217], [6.863, 2.955, 7.413], [2.055, 2.389, 6.739], [5.161, 2.087, 9.108], [3.262, 7.857, 12.278], [10.346, 6.828, 7.597], [1.585, 2.335, 8.297], [8.13, 5.674, 8.691], [10.172, 9.91, 11.648], [7.305, 0.978, 11.156], [5.926, 1.661, 11.645], [6.619, 6.899, 5.788], [10.096, 0.979, 11.304], [10.246, 1.192, 9.72], [4.636, 8.497, 10.182], [3.594, 10.123, 8.211], [2.75, 7.057, 5.951], [4.595, 5.829, 11.264], [4.055, 3.29, 11.229], [7.152, 9.88, 11.237], [6.418, 1.572, 5.211], [9.166, 7.465, 5.356], [8.647, 1.458, 11.947], [3.431, 10.082, 6.605], [10.021, 4.987, 5.846], [7.791, 7.989, 6.071], [2.642, 0.963, 6.241], [6.151, 4.342, 5.237], [6.517, 0.387, 7.555], [3.256, 4.863, 10.79], [0.609, 7.615, 11.92], [3.542, 9.67, 9.76], [4.644, 1.954, 10.614], [9.66, 3.036, 7.766], [4.646, 7.455, 11.47], [9.029, 7.041, 8.517], [10.364, 6.546, 5.986], [6.956, 3.012, 5.78], [6.589, 1.735, 8.441], [8.534, 3.008, 5.384], [9.867, 3.431, 6.191], [7.937, 3.784, 14.321], [7.233, 8.81, 12.468], [7.341, 9.453, 5.518], [6.878, 6.709, 23.884], [9.27, 8.458, 21.877], [4.07, -0.292, 23.832], [5.836, 9.696, 18.325], [6.549, 1.459, 22.073], [10.687, -0.295, 22.362], [6.877, -0.291, 23.885], [4.021, 8.46, 21.875], [3.498, 4.767, 15.906], [10.929, 3.501, 19.768], [2.777, 1.833, 18.404], [4.106, 1.343, 19.864], [9.533, 3.497, 17.831], [8.022, 8.458, 23.462], [1.486, 8.817, 18.416], [8.869, 1.02, 19.73], [5.436, 6.709, 22.358], [5.345, 1.399, 18.188], [2.418, 8.235, 20.121], [11.246, 6.88, 20.26], [3.987, 6.874, 16.525], [6.549, 4.958, 22.072], [4.02, 1.46, 21.875], [1.628, -0.295, 23.888], [4.02, 4.962, 21.876], [2.202, 0.065, 16.632], [9.318, 3.21, 23.836], [6.326, 3.802, 18.834], [2.774, 4.956, 23.463], [6.878, 3.21, 23.886], [1.298, 8.457, 22.075], [3.156, 2.838, 15.687], [8.023, 4.958, 23.463], [2.773, 1.456, 23.462], [6.298, 5.624, 19.483], [8.023, 1.458, 23.463], [1.628, 3.207, 23.89], [4.069, 3.208, 23.831], [3.178, 6.359, 19.602], [2.077, 5.06, 17.434], [9.27, 1.46, 21.878], [3.961, 1.36, 16.675], [8.155, 2.897, 19.341], [4.07, 6.709, 23.834], [10.686, 6.706, 22.363], [5.437, 3.21, 22.358], [2.606, -0.129, 20.101], [10.203, 5.385, 17.979], [5.345, -0.229, 20.226], [1.324, 5.199, 19.318], [1.298, 4.957, 22.076], [4.895, 4.521, 17.569], [7.576, 3.852, 17.077], [6.358, 7.844, 17.925], [1.297, 1.457, 22.078], [2.901, 8.616, 16.895], [5.178, 3.043, 20.268], [10.471, -0.097, 20.156], [1.63, 6.706, 23.887], [2.775, 8.455, 23.462], [10.686, 3.206, 22.364], [4.006, 8.506, 18.697], [9.319, 6.709, 23.837], [9.319, -0.293, 23.835], [7.734, -0.212, 18.759], [4.859, 6.527, 18.362], [5.437, -0.29, 22.36], [1.316, 0.381, 18.576], [6.548, 8.459, 22.072], [10.055, 1.461, 18.088], [9.27, 4.961, 21.878], [4.672, 9.867, 16.571], [6.607, 7.177, 15.175], [9.663, 5.805, 15.056], [6.488, 3.64, 15.475], [7.205, 4.626, 10.779], [0.771, 5.884, 16.135], [5.729, 2.041, 15.583], [8.685, 7.465, 19.313], [7.406, 9.424, 13.904], [10.189, 8.702, 14.358], [1.282, 7.608, 16.142], [2.042, 4.316, 11.87], [3.153, 1.535, 13.304], [5.262, 4.777, 14.874], [8.29, 0.914, 15.332], [1.896, 5.327, 14.879]]}, "run_times": ["melt and quench of 2 cells with the learned potential PET-MAD, 64 runs (159 atoms): 2,963 to 5,869 s each on 4 vCPUs (AMD EPYC, Intel Xeon).", "r²SCAN relaxation, 126 runs (159 atoms): 98 to 1,283 s each on 16 vCPUs (AMD EPYC, Intel Xeon).", "HSE06 single point, 4 runs (159 atoms): 597 to 708 s each on 16 vCPUs (AMD EPYC)."]}